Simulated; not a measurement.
{"series": "A free film of polar orthorhombic (Pca2₁) ZrO2 with (111) faces, 8 layers of cations thick, at its crystal's own lattice, with both faces ended alike", "what_changes": "the ending", "about": "These values are gathered from the members' own records, and the series may have further members that aren't given here. A pair of members is compared in the methods that have both. The methods disagree on it if two put it in opposite orders, each by more than any stated margin, and it's otherwise too close to tell if one is within that margin. Signs are counted likewise. A percentage is null where the mean size is within the margin. Agreement between methods doesn't show that they're right.", "quantities": [{"quantity": "the film's gap, in eV", "methods_and_checks": [{"for": ["bare"], "about": "Single points, in VASP unless another code is named, on r²SCAN+rVV10 structures that the learned potential PET-MAD searched, at 0 K with static nuclei. One-shot HSE06 is HSE06's energy and levels on r²SCAN+rVV10's orbitals, without self-consistency. The crystals' ionisation energies in HSE06, one-shot or self-consistent, against 9 from photoemission on oxides and GaN: 7% off on average (our mark is 10%), and 3 are too large in size; the changes between them are 71% off (mark 50%), and 24 of 27 go the right way. This missed our marks. A search with twice the effort, from another seed, found a lower form, by over 0.02 J/m², in 0 of 40 bare films that keep their phase. The largest gain was 0.00 J/m², or 0% of their mean surface energy. The records give the forms so found, but a film with no such start may have missed as much. One-shot gaps are wider than self-consistent ones by 10% in TiO2, 32% in CeO2, and within 5% of them in our other compounds that had both."}, {"for": ["4 × (H2O taken up) on each face"], "about": "Single points, in VASP unless another code is named, on r²SCAN+rVV10 structures that the learned potential PET-MAD searched, at 0 K with static nuclei. One-shot HSE06 is HSE06's energy and levels on r²SCAN+rVV10's orbitals, without self-consistency. The crystals' ionisation energies in HSE06, one-shot or self-consistent, against 9 from photoemission on oxides and GaN: 7% off on average (our mark is 10%), and 3 are too large in size; the changes between them are 71% off (mark 50%), and 24 of 27 go the right way. This missed our marks. A search with twice the effort, from another seed, found a lower form, by over 0.02 J/m², in 3 of 34 films with an ending or moved ions that keep their phase. The largest gain was 0.09 J/m², or 8% of their mean surface energy. The records give the forms so found, but a film with no such start may have missed as much. With hydrogen on the faces, the levels depend on which of several nearly tied arrangements is lowest. In 33 of our first 94 watered films with several forms, those within 0.1 eV of each other differed by over 0.5 eV in the vacuum's step, and by up to 1.9 eV, or 30% of an ionisation energy. One-shot gaps are wider than self-consistent ones by 10% in TiO2, 32% in CeO2, and within 5% of them in our other compounds that had both."}, {"for": ["4 × (O replaced by 2 F) on each face"], "about": "Single points, in VASP unless another code is named, on r²SCAN+rVV10 structures that the learned potential PET-MAD searched, at 0 K with static nuclei. One-shot HSE06 is HSE06's energy and levels on r²SCAN+rVV10's orbitals, without self-consistency. The crystals' ionisation energies in HSE06, one-shot or self-consistent, against 9 from photoemission on oxides and GaN: 7% off on average (our mark is 10%), and 3 are too large in size; the changes between them are 71% off (mark 50%), and 24 of 27 go the right way. This missed our marks. A search with twice the effort, from another seed, found a lower form, by over 0.02 J/m², in 3 of 34 films with an ending or moved ions that keep their phase. The largest gain was 0.09 J/m², or 8% of their mean surface energy. The records give the forms so found, but a film with no such start may have missed as much. One-shot gaps are wider than self-consistent ones by 10% in TiO2, 32% in CeO2, and within 5% of them in our other compounds that had both."}], "members": [{"member": "bare", "note": "Its faces have over 11 μC/cm² of uncancelled charge.", "r²SCAN+rVV10": 1.77, "one-shot HSE06": 2.98}, {"member": "4 × (H2O taken up) on each face", "note": "Its faces have over 11 μC/cm² of uncancelled charge. Some of its molecules are on no cation, and its levels depend on how those are turned, so they aren't compared."}, {"member": "4 × (O replaced by 2 F) on each face", "note": "A film that we count as having left this phase is 0.03 J/m² lower in r²SCAN+rVV10. Its faces have over 11 μC/cm² of uncancelled charge.", "r²SCAN+rVV10": 2.66, "one-shot HSE06": 3.91}], "agreement": {"margin": 0.05, "one-shot HSE06 against r²SCAN+rVV10": {"on_each_member's_sign": {"agree": 2, "disagree": 0}, "on_each_pair's_order": {"agree": 1, "disagree": 0}, "mean_difference": 1.23, "mean_absolute_difference_as_percent_of_the_mean_size": 55.5, "mean_absolute_difference_in_changes_between_members_as_percent_of_their_mean_size": 4.5}}}, {"quantity": "the vacuum's level beside the polarisation's negative face, over that beside its positive one, in eV", "methods_and_checks": [{"for": ["bare"], "about": "Single points, in VASP unless another code is named, on r²SCAN+rVV10 structures that the learned potential PET-MAD searched, at 0 K with static nuclei. One-shot HSE06 is HSE06's energy and levels on r²SCAN+rVV10's orbitals, without self-consistency. It hasn't been checked against measurements. A search with twice the effort, from another seed, found a lower form, by over 0.02 J/m², in 0 of 40 bare films that keep their phase. The largest gain was 0.00 J/m², or 0% of their mean surface energy. The records give the forms so found, but a film with no such start may have missed as much."}, {"for": ["4 × (O replaced by 2 F) on each face"], "about": "Single points, in VASP unless another code is named, on r²SCAN+rVV10 structures that the learned potential PET-MAD searched, at 0 K with static nuclei. One-shot HSE06 is HSE06's energy and levels on r²SCAN+rVV10's orbitals, without self-consistency. It hasn't been checked against measurements. A search with twice the effort, from another seed, found a lower form, by over 0.02 J/m², in 3 of 34 films with an ending or moved ions that keep their phase. The largest gain was 0.09 J/m², or 8% of their mean surface energy. The records give the forms so found, but a film with no such start may have missed as much."}], "members": [{"member": "bare", "note": "Its faces have over 11 μC/cm² of uncancelled charge.", "r²SCAN+rVV10": 2.56, "r²SCAN": 2.55, "PBEsol": 2.31, "LDA": 2.33}, {"member": "4 × (O replaced by 2 F) on each face", "note": "A film that we count as having left this phase is 0.03 J/m² lower in r²SCAN+rVV10. Its faces have over 11 μC/cm² of uncancelled charge.", "r²SCAN+rVV10": 1.53, "r²SCAN": 1.53, "PBEsol": 1.39, "LDA": 1.41}], "agreement": {"margin": 0.05, "all methods": {"on_each_member's_sign": {"agree": 2, "disagree": 0}, "on_each_pair's_order": {"agree": 1, "disagree": 0}}, "r²SCAN against r²SCAN+rVV10": {"on_each_member's_sign": {"agree": 2, "disagree": 0}, "on_each_pair's_order": {"agree": 1, "disagree": 0}, "mean_difference": -0.005, "mean_absolute_difference_as_percent_of_the_mean_size": 0.2, "mean_absolute_difference_in_changes_between_members_as_percent_of_their_mean_size": 1.0}, "PBEsol against r²SCAN+rVV10": {"on_each_member's_sign": {"agree": 2, "disagree": 0}, "on_each_pair's_order": {"agree": 1, "disagree": 0}, "mean_difference": -0.195, "mean_absolute_difference_as_percent_of_the_mean_size": 9.5, "mean_absolute_difference_in_changes_between_members_as_percent_of_their_mean_size": 10.7}, "LDA against r²SCAN+rVV10": {"on_each_member's_sign": {"agree": 2, "disagree": 0}, "on_each_pair's_order": {"agree": 1, "disagree": 0}, "mean_difference": -0.175, "mean_absolute_difference_as_percent_of_the_mean_size": 8.6, "mean_absolute_difference_in_changes_between_members_as_percent_of_their_mean_size": 10.7}}}, {"quantity": "the polar shift in the film's middle, as a percentage of the crystal's", "methods_and_checks": [{"for": ["bare"], "about": "Single points, in VASP unless another code is named, on r²SCAN+rVV10 structures that the learned potential PET-MAD searched, at 0 K with static nuclei. One-shot HSE06 is HSE06's energy and levels on r²SCAN+rVV10's orbitals, without self-consistency. It hasn't been checked against measurements. A search with twice the effort, from another seed, found a lower form, by over 0.02 J/m², in 0 of 40 bare films that keep their phase. The largest gain was 0.00 J/m², or 0% of their mean surface energy. The records give the forms so found, but a film with no such start may have missed as much."}, {"for": ["4 × (H2O taken up) on each face"], "about": "Single points, in VASP unless another code is named, on r²SCAN+rVV10 structures that the learned potential PET-MAD searched, at 0 K with static nuclei. One-shot HSE06 is HSE06's energy and levels on r²SCAN+rVV10's orbitals, without self-consistency. It hasn't been checked against measurements. A search with twice the effort, from another seed, found a lower form, by over 0.02 J/m², in 3 of 34 films with an ending or moved ions that keep their phase. The largest gain was 0.09 J/m², or 8% of their mean surface energy. The records give the forms so found, but a film with no such start may have missed as much. With hydrogen on the faces, the levels depend on which of several nearly tied arrangements is lowest. In 33 of our first 94 watered films with several forms, those within 0.1 eV of each other differed by over 0.5 eV in the vacuum's step, and by up to 1.9 eV, or 30% of an ionisation energy."}, {"for": ["4 × (O replaced by 2 F) on each face"], "about": "Single points, in VASP unless another code is named, on r²SCAN+rVV10 structures that the learned potential PET-MAD searched, at 0 K with static nuclei. One-shot HSE06 is HSE06's energy and levels on r²SCAN+rVV10's orbitals, without self-consistency. It hasn't been checked against measurements. A search with twice the effort, from another seed, found a lower form, by over 0.02 J/m², in 3 of 34 films with an ending or moved ions that keep their phase. The largest gain was 0.09 J/m², or 8% of their mean surface energy. The records give the forms so found, but a film with no such start may have missed as much."}], "members": [{"member": "bare", "note": "Its faces have over 11 μC/cm² of uncancelled charge.", "r²SCAN+rVV10": 72.0}, {"member": "4 × (H2O taken up) on each face", "note": "Its faces have over 11 μC/cm² of uncancelled charge. Some of its molecules are on no cation, and its levels depend on how those are turned, so they aren't compared.", "r²SCAN+rVV10": 71.0}, {"member": "4 × (O replaced by 2 F) on each face", "note": "A film that we count as having left this phase is 0.03 J/m² lower in r²SCAN+rVV10. Its faces have over 11 μC/cm² of uncancelled charge.", "r²SCAN+rVV10": 74.0}]}]}